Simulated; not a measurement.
{"formula": "Tl3TeCl", "space_group": "C2/m", "property": "relaxed structure and formation energy", "method": {"name": "r²SCAN+rVV10", "program": "our DFT code"}, "notes": ["A learned potential took the relaxation's first steps, and DFT finished it. No distortion of lower symmetry was looked for, except any that an order of spins or orbitals brings, so the crystal may be unstable against one.", "The values with spin–orbit coupling rest on a further run, with no atom moved. All the others leave it out. In our tests on six compounds, our DFT code and VASP differed by 0.01 eV per atom on average in the coupling's effect on the formation energy.", "The hull is built from a list of measured and predicted phases of these elements, in the same method. Most of those were relaxed by a learned potential and then loosely by DFT, which in a few left the potential's cell as it was.", "Without spin–orbit coupling, which lowers free atoms of Tl, Pb, Bi and Po, the cohesive energy is too high.", "A label such as Tl1 counts that element's sites, in the structure's order.", "The formation energy is relative to hcp Tl, trigonal Te and Cl₂ molecules.", "Our list of phases has no other structure of this formula, so none was compared.", "Without spin–orbit coupling, the gap in r²SCAN+rVV10 of a halide of Tl or Pb is typically about 10% too narrow.", "With spin–orbit coupling a gap in r²SCAN+rVV10 is usually too narrow, so it needn't be nearer the real one than the gap without."], "values": {"formation_energy_eV_per_atom": -0.638, "energy_above_hull_meV_per_atom": 54, "cohesive_energy_eV_per_atom": 2.81, "band_gap_eV": 1.21, "gap_is_direct": false, "least_direct_gap_eV": 1.23, "density_g_per_cm3": 7.85, "volume_Å3_per_atom": 32.82, "magnetic_order": "none", "formation_energy_with_spin_orbit_eV_per_atom": -0.572, "band_gap_with_spin_orbit_eV": 1.0, "least_direct_gap_with_spin_orbit_eV": 1.02, "dimensions_of_bonding": 3, "is_polar": false, "nearest_neighbours_Å": {"Tl–Cl": 3.03, "Tl–Te": 3.13}, "neighbours": {"Tl1": "2 Cl at 3.04 Å, 1 Te at 3.19 Å and 3 Tl (2 at 3.38 and 1 at 3.49 Å)", "Tl2": "3 Cl (1 at 3.03 and 2 at 3.22 Å), 2 Te at 3.38 Å and 2 Tl at 3.49 and 3.69 Å", "Tl3": "3 Te (2 at 3.13 and 1 at 3.27 Å) and 3 Tl (1 at 3.21 and 2 at 3.38 Å)", "Te": "6 Tl at 3.13 to 3.38 Å", "Cl": "5 Tl (1 at 3.03, 2 at 3.04 and 2 at 3.22 Å)"}, "lowest_mixture_of_other_formulas": [{"formula": "Tl2Te", "space_group": "C2/c", "share_of_atoms": 0.6, "formation_energy_eV_per_atom": -0.342, "structure_is_from": "the Materials Project"}, {"formula": "TlCl", "space_group": "Pm-3m", "share_of_atoms": 0.4, "formation_energy_eV_per_atom": -1.214, "structure_is_from": "the Materials Project"}], "energy_above_that_mixture_meV_per_atom": 54}, "structure": {"cell": {"a": 12.925, "b": 4.63, "c": 12.151, "beta": 115.48}, "sites": [["Tl", "4i", 0.0149, 0, 0.2337], ["Tl", "4i", 0.1536, 0, 0.606], ["Tl", "4i", 0.3824, 0, 0.0147], ["Te", "4i", 0.2313, 0, 0.1718], ["Cl", "4i", 0.3816, 0, 0.591]], "relaxed_in": "r²SCAN+rVV10", "before_relaxation": {"source": "a calculated one from the Alexandria database", "space_group": "C2/m", "cell": {"a": 13.53, "b": 4.689, "c": 12.376, "beta": 113.32}, "sites": [["Tl", "4i", 0.0239, 0, 0.2368], ["Tl", "4i", 0.1657, 0, 0.6151], ["Tl", "4i", 0.3792, 0, 0.0123], ["Te", "4i", 0.231, 0, 0.1689], ["Cl", "4i", 0.3832, 0, 0.5933]]}}, "notes_on_the_results": {"notes": ["Through its 1 Te and 2 Cl, Tl1 shares edges with 3 Tl, and corners with 7 Tl (Tl–Te/Cl–Tl 89 to 161°). Through its 2 Te and 3 Cl, Tl2 shares edges with 8 Tl, and corners with 6 Tl (Tl–Te/Cl–Tl 107 to 174°). Through its 3 Te, Tl3 shares edges with 3 Tl, and corners with 9 Tl (Tl–Te–Tl 89 to 174°).", "No moments survive from a start with parallel spins.", "The band gap is indirect, from a point near k = (1, 0, −0.11) to a point near k = (0.94, 0, −0.7). At their nearest, the two edges' k-points lie 0.10 Å⁻¹ apart. The least direct gap lies at a point near k = (0.94, 0, −0.74). Here k is in the reciprocal axes of the conventional cell."], "on_the_method": {"known_error": "On compounds with a large volume per atom in our tests, it missed measured formation enthalpies by 0.06 eV per atom and volumes by 1.7% on average. Its competing phases and elements may have used any of our builds. Put on one zero, their energies agreed within 0.13 meV per atom in nine of ten, but about one magnetic run in fifty ended in another state."}}, "run_times": {"relaxation_and_ground_state": ["The learned potential PET-MAD, first guess at the structure, which DFT may not use (10 atoms): 16 s on 4 vCPUs (AMD EPYC).", "Our DFT code, r²SCAN+rVV10 single point, 2 runs (10 atoms): 6 s (25 k-points) and 21 s (30 k-points, spin-polarised) on 4 vCPUs (Intel Xeon).", "Our DFT code, r²SCAN+rVV10 relaxation, 2 runs (10 atoms): 11 s (135 k-points, 4 steps) and 14 s (30 k-points, 9 steps) on 16 vCPUs (Intel Xeon).", "Our DFT code, r²SCAN+rVV10 single point with band energies, 2 runs (10 atoms, 30 k-points): 8 s (bands at 49 k-points) and 12 s (bands at 75 k-points) on 16 vCPUs (Intel Xeon).", "Our DFT code, r²SCAN+rVV10 single point with band energies, 2 runs (10 atoms, 30 k-points): 13 s (bands at 11 k-points) and 16 s (bands at 33 k-points) on 4 vCPUs (Intel Xeon).", "Our DFT code, r²SCAN+rVV10+SOC single point with band energies, 2 runs (10 atoms, 25 k-points): 14 s (bands at 14 k-points) and 15 s (with a search for the band edges over many further k-points) on 16 vCPUs (Intel Xeon).", "Together these used 25 vCPU-minutes."]}}